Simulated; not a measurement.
{"formula": "HgRhF6", "space_group": "R-3", "property": "lattice thermal conductivity", "of": {"temperature_K": 300}, "method": {"name": "harmonic phonons by finite displacements in r²SCAN", "program": "Our DFT code for the forces and phonopy 4.13 for the interpolation, with our own scripts for the force constants and sums", "known_error": "In our tests of r²SCAN, 11 of 136 crystals with a measured structure had an imaginary mode, and in 7 crystals whose lowest mode was at 20i to 73i cm⁻¹, VASP's lay within 9 cm⁻¹ of it."}, "notes": ["Its magnetic state has less symmetry than its space group, as has any distortion that comes with it, which can split modes, and where it makes two kinds of one named point, the softer is listed.", "Wavevectors q are in the reciprocal axes of the conventional cell.", "The values leave out spin–orbit coupling.", "The remaining notes are on the crystal's structure and ground state.", "The magnetic orders were compared without spin–orbit coupling, which is strong on Rh, and can change which is lowest.", "r²SCAN can choose the wrong magnetic order, or give one to a crystal that really has none."], "caution": "Some of these results are doubtful; see the notes after them.", "structure": {"cell": {"a": 5.146, "c": 14.646}, "sites": [["Hg", "3a", 0, 0, 0], ["Rh", "3b", 0, 0, 0.5], ["F", "18f", 0.0202, 0.3784, 0.0899]], "relaxed_in": "r²SCAN", "starting_structure": "a calculated one from the Materials Project"}, "values": {"conductivity_W_per_m_K": null}, "ground_state": {"method": "r²SCAN", "program": "our DFT code", "energy_above_hull_meV_per_atom": 0, "magnetic_order": "antiferromagnetic", "kind_of_order_is_decided_in_this_method": false}, "notes_on_the_results": {"notes": ["No conductivity was calculated, since the Boltzmann equation needs every phonon to be real.", "There are imaginary modes at 3 of the 8 wavevectors that were calculated. The lowest calculated mode is 19i cm⁻¹ at q = (1/2, 0, 1/2). It has 57% of its kinetic energy on Hg and 43% on F. F moves furthest. So the crystal would probably distort at 0 K, unless zero-point motion prevents it. Heat can make such a structure stable, which harmonic phonons can't show.", "The remaining notes are on the crystal's structure and ground state.", "The magnetic order is undecided, since the lowest states are too close to rank with confidence.", "The gap depends on the order: in r²SCAN and on the same k-points, another state, with a net moment of 1.0 μB per formula unit, has a gap that is 0.10 eV narrower.", "Without a U, the gap in r²SCAN of a compound with moments on an open d shell can be several times too narrow."]}, "run_times": {"this_property": ["Our DFT code, r²SCAN single point, 124 runs (spin-polarised): from 22 s (16 atoms, 256 k-points) to 2.0 min (32 atoms, 128 k-points) on 16 vCPUs (AMD EPYC), summing to 2.3 h.", "Our DFT code, PBEsol+U single point, 4 runs (16 atoms, spin-polarised): from 9 s (24 k-points, light settings) to 17 s (48 k-points) on 4 vCPUs (AMD EPYC), summing to 52 s.", "Our DFT code, PBEsol+U single point, 2 runs (16 atoms, spin-polarised): 16 s (192 k-points) and 23 s (196 k-points) on 16 vCPUs (AMD EPYC).", "Our DFT code, PBEsol+U search for the lowest filling of the orbitals, 2 runs (16 atoms, 18 k-points, spin-polarised, light settings): 6 to 54 s each on 4 vCPUs (AMD EPYC).", "Our DFT code, PBEsol+U relaxation (16 atoms, 90 k-points, spin-polarised, 7 steps): 23 s on 16 vCPUs (AMD EPYC).", "Our DFT code, PBEsol+U single point with band energies, 2 runs (16 atoms, 196 k-points, spin-polarised): 12 s (bands at 34 k-points) and 33 s (bands at 308 k-points) on 16 vCPUs (AMD EPYC).", "Our DFT code, PBEsol+U DFPT permittivity and Born charges with their ground state (16 atoms, 108 k-points, further k-points of its own for the field's response, spin-polarised): 56 s on 16 vCPUs (AMD EPYC).", "phonopy, phonon spectrum and thermal properties from given force constants (8 atoms): 5 s on 4 vCPUs (AMD EPYC).", "phonopy, phonon density of states from given force constants (8 atoms): 3 s on 4 vCPUs (AMD EPYC).", "Together these used 38 vCPU-hours."]}}